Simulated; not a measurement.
{"formula": "PrAlGe", "space_group": "I4_1md", "property": "a calculation that gave no result", "of": {"calculation": "a search for hops in a learned potential", "settings": {"ion": "Al", "by": "vacancy"}}, "method": {"name": "a search for hops in a learned potential, for the crystal as relaxed in r²SCAN", "program": "UPET 0.3.1, and our DFT code"}, "notes": ["The remaining notes are on the crystal's structure and ground state.", "Pr is calculated as trivalent, with its 4f electrons held in the core, so their moment and levels are left out. Its PAW file is pslibrary's, regenerated with an added f projector that was set by agreement with VASP."], "structure": {"cell": {"a": 4.301, "c": 14.702}, "sites": [["Pr", "4a", 0, 0, 0], ["Al", "4a", 0, 0, 0.416], ["Ge", "4a", 0, 0, 0.5825]], "relaxed_in": "r²SCAN", "starting_structure": "a measured one from the Crystallography Open Database"}, "ground_state": {"method": "r²SCAN", "program": "our DFT code", "energy_above_hull_meV_per_atom": 0, "magnetic_order_without_4f_moments": "none"}, "notes_on_the_results": {"notes": ["No barrier is given for Al by vacancies, since the lowest path that was found between Al's own sites needs a hop of 4.30 Å, while Ge's lie 2.45 Å from them, so that a cycle of jumps through those, which isn't tried, may be lower. So DFT had no sound path to calculate. The search ran in the learned potential PET-OMat, in a supercell of 54 atoms that repeats every 11.7 Å, with the crystal's lattice held. The vacancy and its saddles were then relaxed again in a cell of 324 atoms (19.6 Å), whose energies are given. Energies are counted from the vacancy's lowest form. The lowest hops are one of 4.30 Å along a, with its saddle at 2.12 eV; another of 4.30 Å along a, at 3.66 eV in the smaller cell; one of 4.26 Å along ⟨201⟩, at 3.69 eV. A saddle that is given only for the smaller cell couldn't be followed into the larger. Of 5 candidate hops, 3 were followed to a saddle. As the potential relaxes them, without DFT, the hops that it followed to a saddle cross the crystal along a, or along a like direction in a separate row at 2.12 eV, which fails a check and may be far off. That figure doesn't count as a value. Every barrier, place, length and energy here, but the perfect crystal's, comes from structures that the learned potential relaxed and DFT didn't. Within one search, any second potential only recalculates the energies, with no atom moved, and its figures aren't given here."]}, "run_times": {"this_calculation": ["The learned potential PET-OMat, relaxations and nudged elastic bands for a vacancy's hops, then single points of the smaller cell in MACE-MPA-0 (53 atoms, at least 3 paths, minima and saddles relaxed again with 323 atoms): 9.6 min on 16 vCPUs (AMD EPYC)."]}}